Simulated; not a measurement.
{"material": "amorphous Hf₇₀Si₃₀ oxynitride with 50% N", "nominal_atomic_percent": {"Hf": 26.92, "N": 30.77, "O": 30.77, "Si": 11.54}, "how_its_cells_were_made": "The learned potential PET-MAD-S 1.6 cooled 6 melts of about 104 atoms (starting temperature 4300 to 4500 K) at 94 to 99 K/ps, with its pressure corrected to DFT's, to 45% of their starting temperature, and then to 300 K in a few ps. VASP, in r²SCAN+rVV10 without spin, then relaxed each glass's atoms and volume at 0 K. Springs kept the hot anions from pairing. So fast a quench leaves more disorder than a real glass has, and the composition may really crystallise or unmix.", "cell": "Number 5 of 6. One cell's values scatter about the glass's.", "atoms_in_the_cell": {"Hf": 28, "N": 32, "O": 32, "Si": 12}, "structure": {"method": "A learned potential's quench, last relaxed in r²SCAN+rVV10 by our DFT code.", "cubic_cell_side_angstrom": 10.965, "positions_angstrom": {"Hf": [[4.38, 9.93, 7.94], [9.11, 0.1, 3.94], [2.63, 0.35, 4.95], [4.97, 2.03, 5.96], [10.78, 4.83, 10.8], [9.07, 0.62, 0.86], [7.6, 5.41, 7.87], [6.22, 2.22, 2.82], [3.4, 2.2, 1.11], [5.01, 5.8, 5.83], [9.3, 7.19, 5.01], [8.65, 5.21, 2.51], [0.19, 10.06, 8.21], [0.48, 9.28, 3.44], [4.47, 4.31, 9.07], [2.42, 7.32, 9.68], [3.18, 3.52, 3.93], [1.11, 6.08, 2.99], [3.83, 7.76, 3.67], [6.18, 10.24, 1.77], [7.77, 8.96, 9.62], [0.09, 1.46, 6.25], [4.51, 5.41, 1.22], [8.21, 3.56, 5.2], [10.67, 6.78, 8.26], [0.31, 2.31, 3.36], [10.69, 8.64, 0.1], [2.01, 4.16, 6.66]], "N": [[5.71, 8.78, 9.12], [7.37, 2.31, 0.72], [0.6, 6.65, 10.36], [7.48, 0.43, 2.76], [9.68, 0.35, 7.44], [1.26, 0.81, 9.05], [9.76, 5.04, 8.95], [1.72, 2.37, 5.24], [4.26, 6.42, 10.23], [5.6, 8.57, 2.72], [9.61, 2.03, 4.83], [7.23, 6.8, 9.59], [8.64, 4.92, 0.4], [1.53, 9.25, 10.08], [1.84, 6.1, 7.83], [5.44, 6.03, 7.88], [3.94, 0.43, 6.52], [0.23, 3.0, 7.7], [2.82, 3.26, 8.3], [4.01, 3.77, 10.96], [3.01, 6.36, 2.3], [5.39, 6.28, 3.89], [7.23, 10.57, 0.01], [3.24, 7.06, 5.53], [6.85, 3.97, 9.43], [9.81, 8.48, 8.97], [8.31, 3.32, 7.39], [5.15, 0.98, 1.21], [4.13, 1.62, 3.97], [6.6, 6.16, 1.42], [0.5, 0.38, 3.82], [3.94, 4.07, 5.76]], "O": [[7.5, 7.83, 5.64], [1.49, 4.75, 4.41], [1.0, 3.32, 10.32], [6.93, 1.22, 7.22], [3.74, 10.77, 9.61], [1.17, 10.73, 6.45], [5.49, 3.18, 7.57], [9.84, 10.15, 2.12], [9.22, 2.68, 9.87], [5.32, 9.14, 6.19], [6.09, 1.5, 9.38], [10.02, 10.5, 10.47], [9.25, 6.41, 6.85], [9.72, 9.22, 4.61], [9.43, 5.12, 4.42], [0.31, 7.32, 4.32], [6.99, 5.07, 5.93], [1.96, 3.0, 2.32], [7.56, 9.67, 7.61], [2.25, 0.67, 0.61], [2.53, 9.43, 3.89], [10.01, 2.05, 1.87], [4.71, 3.69, 2.45], [7.64, 10.55, 5.47], [3.07, 8.41, 7.92], [0.61, 8.04, 1.87], [7.61, 3.73, 3.12], [10.69, 5.06, 1.95], [6.65, 2.3, 4.84], [8.1, 7.05, 3.27], [8.68, 7.78, 0.47], [0.73, 8.21, 6.95]], "Si": [[5.53, 7.11, 9.21], [6.35, 1.16, 10.91], [2.21, 10.86, 10.15], [8.13, 0.16, 7.0], [6.83, 2.59, 8.28], [2.23, 7.45, 6.81], [6.88, 9.17, 6.12], [6.45, 7.11, 2.88], [1.42, 2.5, 8.95], [7.76, 6.42, 0.17], [9.69, 3.44, 8.4], [7.94, 3.52, 10.65]]}}, "density": {"method": "The volume that VASP's r²SCAN+rVV10 gave after the learned potential's quench.", "known_error": "It was 4% from the measured density (root mean square) in 45 oxide glasses and dense films.", "g_per_cm3": 7.93}, "thermal_conductivity": {"method": "Calculated by the harmonic theory of Allen and Feldman, in r²SCAN+rVV10 without spin, by our plane-wave PAW DFT code. That relaxed the cell's atoms again at its volume, to 0.003 eV/Å, and found its force constants by perturbation theory, at 500 eV and Γ. They were interpolated to 4×4×4 wavevectors, with the long-ranged forces of the Born charges. A mode's diffusivity sums its couplings to the others by the heat flux, and we gave that sum's delta function a Gaussian's standard deviation of 1.2 meV, which is four spacings of the lower half of the modes. The modes have Bose–Einstein statistics, and the structure is frozen at every temperature. Anharmonicity, the long free paths of sound waves, any electrons' heat and a film's interfaces are left out.", "known_error": "It usually reads low, and it failed its check on films. For about 55 bulk oxide glasses at room temperature, it gave a median 0.8 of the measured value, and 0.65 to 1.1 for eight in ten. About a quarter of those were measured as diffusivities, which we multiplied by our own heat capacities. For 19 oxide and nitride films the median was 0.8 too, but that range was 0.5 to 1.6, and it predicted the changes between one laboratory's films no better than assuming none. In–Zn and In–Ga–Zn oxides read 0.45 to 0.75, and no oxide of Hf or Zr could be checked. Other temperatures are nearly unchecked, and the cold values can be much lower still, as Si₃N₄'s was at 100 K.", "at_300_k_w_per_m_k": 0.688, "along_x_y_and_z_at_300_k_w_per_m_k": [0.694, 0.689, 0.68], "by_temperature_w_per_m_k": {"100 K": 0.328, "150 K": 0.45, "200 K": 0.55, "250 K": 0.628, "300 K": 0.688, "400 K": 0.767, "500 K": 0.814, "600 K": 0.843}}, "dielectric_response": {"method": "Perturbation theory in r²SCAN+rVV10 by our DFT code, on a shifted 2×2×2 mesh, with the ions' part from the harmonic modes at Γ. One soft mode can dominate that part in a cell.", "known_error": "These weren't themselves checked against measurements. In 356 oxide cells both constants were a median 2% above those of a method in VASP, whose static constant erred by about 25% against measured oxides. That one was 1.6 to 1.8 times too high for five of nine films with much La or Zr, and only 0.4 to 0.6 of the four highest measured constants, those of Nb₂O₅, SrTa₂O₆, LaLuO₃ and a bismuth borate.", "electronic_dielectric_constant": 5.04, "static_dielectric_constant": 17.1, "mean_born_charges_e": {"Hf": 4.72, "N": -2.94, "O": -2.44, "Si": 3.35}}, "run_times": ["r²SCAN+rVV10 relaxation, perturbation theory with a field and Allen–Feldman sums in our DFT code (104 atoms): 817 s on 16 vCPUs (AMD EPYC)."]}